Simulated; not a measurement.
{"formula": "TlEuPS4", "space_group": "Pnma", "property": "electric field gradients and quadrupole couplings", "method": {"name": "r²SCAN+rVV10", "program": "dft", "known_error": "In our tests on 74 crystals, none a known magnet or with a U, 83 quadrupole couplings lay typically 10% from the measured ones, but small ones can be far off, and in four salts with nearly degenerate d orbitals Fe's Mössbauer splittings were mostly 1.6 to 3 times too large."}, "notes": ["The gradients are for atoms at rest. Vzz is the tensor's principal value of largest size. A coupling is the size of eQVzz/h, for the isotope's tabulated quadrupole moment Q (Stone, IAEA, INDC(NDS)-0833, 2021). A site's number counts its element's sites in the structure's order.", "Spin–orbit coupling is left out, which can move the gradients at and beside Tl and Eu. In our tests it moved some heavy elements' by next to nothing, and Bi's in Bi₂Se₃ by over half.", "We haven't compared a gradient at Eu with measurement, so the known error doesn't cover it.", "We haven't compared a gradient at Tl with measurement, so the known error doesn't cover it.", "The gradients are those of the magnetic state, whose order, uneven filling of the orbitals or slight distortion can give a site a gradient or an asymmetry that the structure's symmetry forbids. Where it makes a site's atoms differ, the largest is given. An NQR line leaves out the hyperfine field of that order, which would split it.", "The remaining notes are on the crystal's structure and ground state.", "r²SCAN can make the volume of a compound of divalent Eu 5% too small.", "r²SCAN puts europium's filled 4f states too high, so the real gap may be much wider than r²SCAN's.", "With spin–orbit coupling a gap in r²SCAN+rVV10 is usually too narrow, so it needn't be nearer the real one than the gap without.", "r²SCAN+rVV10 can choose the wrong magnetic order, or give one to a crystal that really has none."], "caution": "The crystal's structure or ground state is in some doubt; see the notes after the results.", "structure": {"cell": {"a": 12.06, "b": 6.542, "c": 8.688}, "sites": [["Tl", "4c", 0.1013, 0.25, 0.1274], ["Eu", "4c", 0.1415, 0.25, 0.6077], ["P", "4c", 0.3475, 0.25, 0.8766], ["S", "4c", 0.4343, 0.25, 0.0787], ["S", "4c", 0.4474, 0.25, 0.6875], ["S", "8d", 0.2451, -0.0001, 0.8665]], "relaxed_in": "r²SCAN+rVV10", "starting_structure": "a calculated one from the Materials Project"}, "values": {"sites": {"Tl": {"Vzz_1e21_V_per_m2": 4.53, "asymmetry": 0.68}, "Eu": {"Vzz_1e21_V_per_m2": -8.01, "asymmetry": 0.46, "isotope": "151Eu", "quadrupole_coupling_size_MHz": 175, "highest_NQR_line_MHz": 50.5}, "P": {"Vzz_1e21_V_per_m2": -0.33, "asymmetry": 0.15}, "S1": {"Vzz_1e21_V_per_m2": 18.0, "asymmetry": 0.07, "Vzz_axis": "towards a neighbouring P", "isotope": "33S", "quadrupole_coupling_size_MHz": 30.2, "highest_NQR_line_MHz": 15.1}, "S2": {"Vzz_1e21_V_per_m2": 17.6, "asymmetry": 0.04, "Vzz_axis": "towards a neighbouring P", "isotope": "33S", "quadrupole_coupling_size_MHz": 29.6, "highest_NQR_line_MHz": 14.8}, "S3": {"Vzz_1e21_V_per_m2": 16.5, "asymmetry": 0.05, "Vzz_axis": "towards a neighbouring P", "isotope": "33S", "quadrupole_coupling_size_MHz": 27.7, "highest_NQR_line_MHz": 13.9}}}, "ground_state": {"method": "r²SCAN+rVV10", "program": "dft", "energy_above_hull_meV_per_atom": 0, "magnetic_order": "antiferromagnetic", "kind_of_order_is_decided_in_this_method": false}, "notes_on_the_results": {"notes": ["By Löwdin's projections, S1's p orbital along the axis of Vzz holds 1.19 electrons, and the two across it 1.71 each on average; S2's p orbital along the axis of Vzz holds 1.19 electrons, and the two across it 1.69 each on average; S3's p orbital along the axis of Vzz holds 1.20 electrons, and the two across it 1.67 each on average. These counts move charge from anions to cations, so they compare only between sites with like neighbours, and to about 0.03 electron. In our tests such counts followed large changes of a gradient, but not always those of about 10%.", "The remaining notes are on the crystal's structure and ground state.", "The magnetic order is undecided, since the lowest states are too close to rank with confidence."]}, "run_times": {"this_property": ["r²SCAN+rVV10 single point with electric field gradients (28 atoms, 72 k-points, spin-polarised): 1.7 min on 16 vCPUs (AMD EPYC).", "r²SCAN+rVV10 single point (28 atoms, 72 k-points, spin-polarised): 2.5 min on 16 vCPUs (AMD EPYC).", "Together these used 67 vCPU-minutes."]}}